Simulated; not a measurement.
{"formula": "Ni2Ir", "space_group": "Pnma", "property": "a calculation that gave no result", "of": {"calculation": "magnetocrystalline anisotropy", "settings": {"functional": "r2SCAN", "self-consistent": false}}, "method": {"name": "magnetocrystalline anisotropy, for the crystal as relaxed in r²SCAN", "program": "dft"}, "notes": ["The remaining notes are on the crystal's structure and ground state.", "The magnetic orders were compared without spin–orbit coupling, which is strong on Ir, and can change which is lowest.", "r²SCAN can give a metal moments that are too large, or that the real one lacks, and can choose the wrong order."], "structure": {"cell": {"a": 5.139, "b": 3.63, "c": 7.708}, "sites": [["Ni", "4c", 0.1241, 0.25, 0.249], ["Ni", "4c", 0.1221, 0.25, 0.5842], ["Ir", "4c", 0.1309, 0.25, 0.9155]], "relaxed_in": "r²SCAN", "starting_structure": "a calculated one from the Alexandria database"}, "ground_state": {"method": "r²SCAN", "program": "dft", "energy_above_hull_meV_per_atom": 48, "magnetic_order": "ferromagnetic"}, "notes_on_the_results": {"notes": ["The anisotropy is not settled, since the finest k-mesh gives K = 1.06 MJ/m³, but only to within about 0.63. Spin–orbit coupling is added to the collinear state by second variation. In r²SCAN the spin moments within atomic spheres are Ni1 0.80, Ni2 0.94, Ir 0.73 μB. The net spin moment gives μ₀M = 0.77 T. The magnetic atoms are taken to be those of Ni1, Ni2 and Ir. The finest k-mesh has 9,720 points, with 88 empty bands and a smearing of 0.1 eV."]}, "run_times": {"this_calculation": ["r²SCAN single point with force-theorem magnetic anisotropy, 3 runs (12 atoms, 360 k-points, spin-polarised): from 1.7 min to 33 min (9,720-point k-mesh for the non-self-consistent bands) on 16 vCPUs (Intel Xeon), summing to 48 min.", "pymatgen, Ewald sums of magnetic dipoles: 2 s on 4 vCPUs (Intel Xeon).", "Together these used 13 vCPU-hours."]}}